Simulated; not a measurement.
{"formula": "NaVO2F2", "space_group": "P2_1", "property": "point defect", "of": {"defect": "N on O's site", "site": ["O", "2a", 0.4065, 0.5116, 0.8598]}, "method": {"name": "r²SCAN supercell at one k-point, searched from several starting structures in PBEsol, corrected for its size, and set against HSE06's band edges", "program": "VASP 6.6.1, with our DFT code for the band edges and the permittivity, and pydefect 0.10.1 for the correction", "known_error": "Twenty-four acceptors' levels were 0.26 eV from measured ones on average, and mostly too deep; formation energies were 0.5 eV off for Schottky and Frenkel pairs, nearly all in halides, and a like calculation of neutral oxygen vacancies was 0.8 eV off."}, "notes": ["No charge more positive than +3 was calculated, though it may reach one, so a level may be missing, and the formation energy too high. Only the nearest neighbours are listed, so longer bonds may be left out. In such a compound of V, HSE06's gap may be too wide as well as too narrow, and the levels' depths err with it. The edges' error also passes into the formation energies of charged states, and of those with a shallow or localised carrier.", "The remaining notes are on the crystal's structure and ground state.", "In a chromate or an alkali metal's vanadate, the gap in r²SCAN can be too wide, as four were by 15 to 23% in our tests."], "caution": "Some of these results are doubtful; see the notes after them.", "structure": {"cell": {"a": 6.38, "b": 3.532, "c": 7.151, "beta": 109.55}, "sites": [["Na", "2a", 0.1294, 0, 0.2143], ["V", "2a", 0.3638, 0.0394, 0.7854], ["O", "2a", 0.2162, 0.0427, 0.5582], ["O", "2a", 0.4065, 0.5116, 0.8598], ["F", "2a", 0.1237, 0.9988, 0.8873], ["F", "2a", 0.3587, 0.4985, 0.2423]], "relaxed_in": "r²SCAN", "starting_structure": "a measured one from the Crystallography Open Database"}, "values": {"host_band_gap_eV": 3.86, "stable_charges": [3, 2, 1], "further_charges_may_be_stable": true, "transition_levels": [{"charges": "+3/+2", "above_valence_band_eV": 1.78, "below_conduction_band_eV": 2.08}, {"charges": "+2/+1", "above_valence_band_eV": 2.37, "below_conduction_band_eV": 1.49}], "formation_energy_with_fermi_level_at_valence_band_top_eV": {"+3": -2.6, "+2": -0.82, "+1": 1.55}, "formation_energy_with_fermi_level_in_mid_gap_eV": 3.04, "growth_for_these_energies": {"favours_the_defect": "most", "chemical_potentials_from_elements_at_0_K_eV": {"N": -1.03, "O": -1.55}, "in_equilibrium_with": ["N₂ gas at 1000 K and 1 bar", "solid V₆O₁₃ from the Materials Project", "solid Na₂VOF₄ from the Materials Project"]}, "unpaired_electrons": {"+3": 0, "+2": 1, "+1": 0}}, "ground_state": {"method": "r²SCAN", "program": "our DFT code", "energy_above_hull_meV_per_atom": 0, "magnetic_order": "none"}, "notes_on_the_results": {"notes": ["Charges from +3 to −1 were calculated, in a supercell of 72 atoms whose images lie 9.5 Å apart. There, at one mean-value k-point, away from Γ, VASP relaxed 17 defect structures with PBEsol, and then, with r²SCAN, the best at each charge that the defect held. A relaxation stops, often at its first step in the second functional, once it is predicted to gain under 4 meV more in the first or 8 meV in the second, and that gain is counted. One that runs out of steps may have up to 50 meV left. The size correction (after Kumagai and Oba) uses a static permittivity of 6 to 23 by axis. Of two sites it is on the one that is lowest at a charge of −1, by 0.34 eV in PBEsol. Its other charges were started only there, and on another site its levels may differ.", "Aligned by the mean electrostatic potential, HSE06's valence-band top lies 0.72 eV below r²SCAN's, and its conduction-band bottom 0.56 eV above r²SCAN's, whose gap is 2.57 eV with the supercell's settings. Unless it is said below, a deep level stays put while those edges move, so its depth changes by that edge's shift.", "At a charge of −1, it has 2 V at 1.79 Å, where O had 2 V at 1.74 to 1.93 Å. At a charge of +1, it has 1 O at 1.34 Å and 1 V at 1.83 Å, where O had 2 V at 1.74 to 1.93 Å (of which 1 V is now 2.00 Å away), and lies 0.6 Å off the site, and one O atom has moved 1.0 Å towards the defect's site. At a charge of +2, with one unpaired electron and 71% of the atoms' spin on one N and one O, it has 1 O at 1.29 Å and 1 V at 1.97 Å, where O had 2 V at 1.74 to 1.93 Å (of which 1 V is now 2.04 Å away), and lies 0.5 Å off the site, and one O atom has moved 1.1 Å towards the defect's site. At a charge of +3, it has 1 O at 1.19 Å and 1 V at 2.04 Å, where O had 2 V at 1.74 to 1.93 Å (of which 1 V is now 2.34 Å away), and lies 1.3 Å off the site, and one O atom has moved 1.3 Å off its site.", "The following capture's numbers are only for information, and aren't settled, since the energy of one of its two charges isn't. At a charge of −1 the defect can capture a hole from the valence-band top, which frees 2.22 eV. The atoms then move, by 3.4 amu^½ Å in mass-weighted distance, and give 1.18 eV to phonons, so the emission peaks at 1.04 eV. Of that relaxation, 0.36 eV is the correction for the cell's size, mostly for the ions' polarisation beyond it. The motion and its forces are only those within the cell. By the forces that set off that motion, the phonons' mean energy is 50 meV, and so the Huang–Rhys factor is 24. That makes the band 0.57 eV wide at half its height in the cold, and 0.66 eV at 300 K. The two states' parabolas cross 0.23 eV up, which is the classical barrier to capture without light. Any error in HSE06's gap passes into these energies. This capture is at the level (0/−1), 2.22 eV above the valence-band top and 1.64 eV below the conduction-band bottom. That isn't among the levels above, since the state at a charge of 0 misses being stable by 0.24 eV where it comes nearest. In that state, with one unpaired electron and 48% of the atoms' spin on one N, it has 2 V at 1.82 to 1.89 Å, where O had 2 V at 1.74 to 1.93 Å, and lies 0.3 Å off the site.", "At a charge of −1, but for the move of the conduction-band bottom to HSE06's, electrons are bound hardly more deeply than in the perfect crystal, if at all, and may lie on the host. So that charge isn't counted. Whether a charge more negative than +1 is stable isn't known, since that turns on an energy that this method can't give.", "These numbers aren't settled, and are only for information. With the Fermi level at the valence-band top, the formation energy came out at 4.25 eV at a charge of 0 and 6.47 eV at −1. Counted from the valence-band top, the runs put the level (+1/−1) at 2.46 eV.", "F₂, N₂ and O₂ are taken as no richer than at 1000 K and 1 bar, and all else is at 0 K. With the Fermi level less than 0.87 eV above the valence-band top its energy is below zero, so it would form until it had pushed the Fermi level back."]}, "run_times": {"this_property": ["Our DFT code, r²SCAN single point (12 atoms, 60 k-points): 9 s on 4 vCPUs (AMD EPYC).", "Our DFT code, HSE06 single point with band energies (12 atoms, 60 k-points, bands at 4 k-points): 59 s on 16 vCPUs (AMD EPYC).", "Our DFT code, r²SCAN single point with band energies (12 atoms, 128 k-points, bands at 4 k-points): 13 s on 4 vCPUs (AMD EPYC).", "Our DFT code, r²SCAN DFPT Γ-point phonons, permittivity and Born charges with their ground state (12 atoms, 60 k-points, further k-points of its own for the field's response): 30 s on 16 vCPUs (AMD EPYC).", "pydefect, finite-size charge corrections, 19 runs: 2 to 4 s each on 4 vCPUs (AMD EPYC), summing to 59 s.", "Its runs, timed or not, include those on the perfect crystal, and any on an element, but not those behind its hull of competing phases."]}}